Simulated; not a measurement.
{"reaction": "Y(NHtBu)3 → Y(NHtBu)2 + NHtBu", "what": "Loss of NHtBu from tris(tert-butylamido)yttrium as a radical, in the gas", "ligands": {"NHtBu": "tert-butylamido"}, "about": "Each species is calculated as one uncharged molecule in vacuum, in its lowest form found, whatever its form in a real solid, liquid or vapour. Molecules are chosen to fill series, and some have never been made.", "series": ["Loss of NHtBu from M(NHtBu)3 as a radical, in the gas", "Loss of X from YX3 as a radical, in the gas", "Loss of NHtBu from Y(NHtBu)Z2 as a radical, in the gas"], "method": {"program": "The DFT code, in Gaussian basis sets, with all electrons and scalar relativity (X2C).", "structures": "Shapes, conformers and spins were searched with the learned potential OrbMol-v2. The lowest few of each spin were then relaxed in PBE0-D3(BJ), which also gave the harmonic vibrations. That used x2c-TZVPPall on C and H, and the energies' basis on other atoms.", "energies": "Single points on those structures, each with a search for lower electronic states, in x2c-TZVPPall (quadruple zeta from K on) with added diffuse functions, and with no counterpoise correction. Open shells are unrestricted, and so is a singlet where that lowers it. Each species has the spin that is lowest in ωB97M-V, which is the main method. ωB97M(2) is a double hybrid. Its second-order term can fail badly for a partly filled d shell, above all in the first row.", "CCSD(T)": "On restricted Hartree–Fock orbitals, in x2c-TZVPPall, plus MP2's change on going to x2c-QZVPPall with added diffuse functions. Hf to Hg instead have cc-pwCVTZ-PP and cc-pwCVQZ-PP, with core potentials. The valence is correlated, with any shells just under it, and the rest is frozen. It isn't extrapolated to a complete basis.", "thermal_terms": "An ideal gas at 1 bar, of rigid rotors with PBE0-D3(BJ)'s unscaled harmonic vibrations. The entropy of modes under about 100 cm⁻¹ is damped by Grimme's formula. Only one conformer counts, so entropies and free energies of floppy molecules are rough. All the methods share these terms, and the spin–orbit shift.", "charges_and_bond_orders": "Intrinsic charges and spin populations come from the DFT code's own form of intrinsic atomic orbitals, and bond orders are Wiberg–Mayer indices in similar orbitals.", "spin_orbit_coupling": "Its shift is that of self-consistent two-component PBE0, in a triple-zeta basis with spin–orbit core potentials on heavy atoms. A light degenerate radical has its first-order lowering instead, and a free F, Cl or Br atom has its hydride's shift plus that lowering (an atom's from the DFT code's built-in PBE atom)."}, "check_against_measurements": "This reaction counts as unchecked, as the check had too few cases like it. On 30 measured transition metals' bond enthalpies (nearly all to F, Cl or methyl, and none of them to Zr or Hf), ωB97M-V is off by a mean of 18 kJ/mol (4.8%), and passes the marks that were set beforehand.", "check_of_the_search": "Of 139 random reactions that were searched again, with 2.5 times the effort and other random starts, 0 of 263 species and 2 of 32 saddles came out over 4 kJ/mol lower. The largest fall in a barrier was 41 kJ/mol (13%). The reaction enthalpies moved by a mean of 0.1 kJ/mol (0.04%). That leaves out 1 whose repeat hadn't ended.", "products_less_reactants": {"enthalpy_at_298_K_kJ_per_mol": {"ωB97M-V": 391.2, "PBE0-D3(BJ)": 368.1, "r²SCAN-D4": 359.6, "ωB97M(2)": 380.3, "CCSD(T)": 388.0}, "agreement": "The 5 values agree on its sign. They span 32 kJ/mol, or 8% of ωB97M-V's.", "its_parts_kJ_per_mol": {"ωB97M-V electronic energy": 399.9, "spin–orbit shift": 0.0, "PBE0-D3(BJ) zero-point energy": -9.0, "heating to 298 K": 0.2}, "PBE0-D3(BJ)_entropy_at_298_K_J_per_mol_K": 210, "ωB97M-V_Gibbs_energy_at_1_bar_kJ_per_mol": {"298 K": 329, "500 K": 283, "700 K": 238}, "D3(BJ)_dispersion's_part_of_PBE0's_value_kJ_per_mol": 16.3}, "the_broken_bond_in_PBE0-D3(BJ)": {"ligand": "NHtBu", "distances_Å": {"Y–N": 2.157}, "bond_order": 0.94, "relaxed_force_constant_N_per_m": 215, "ligand's_intrinsic_charge_e": -0.42, "ligand's_Bader_charge_e": -0.7, "electronic_energy_to_part_the_unrelaxed_fragments_kJ_per_mol": 382, "their_relaxation_afterwards_kJ_per_mol": {"the rest": -4, "the ligand": -3}}, "ceilings_on_the_rate": {"method": "A rough ceiling, as no path was searched: the equilibrium constant, times the rate at which the two products would rejoin if every collision of hard spheres 5 Å across did so, and at most kT/h. A barrier to rejoining, a change of spin or the need to line up makes the real rate lower, perhaps by powers of ten. It's the forward rate alone, in the high-pressure limit, so a small molecule at a reactor's pressure can be far slower, and a surface far faster. The rates aren't checked against measurements, and an error of 10 kJ/mol changes one 8-fold at 300 °C. The methods share their entropies, whose error can be tenfold too, and isn't in the spread.", "200 °C": {"log10_of_the_rate_per_s": {"ωB97M-V": -22.2, "PBE0-D3(BJ)": -19.7, "r²SCAN-D4": -18.7, "ωB97M(2)": -21.0, "CCSD(T)": -21.9}, "spread_across_methods_in_powers_of_ten": 3.5, "in_ωB97M-V": {"set_by": "the products' parting", "ΔH_kJ_per_mol": 389, "log10_of_the_prefactor_of_exp(−ΔH/RT)_per_s": 20.8}}, "300 °C": {"log10_of_the_rate_per_s": {"ωB97M-V": -14.6, "PBE0-D3(BJ)": -12.5, "r²SCAN-D4": -11.7, "ωB97M(2)": -13.6, "CCSD(T)": -14.3}, "spread_across_methods_in_powers_of_ten": 2.9, "in_ωB97M-V": {"set_by": "the products' parting", "ΔH_kJ_per_mol": 388, "log10_of_the_prefactor_of_exp(−ΔH/RT)_per_s": 20.8}}, "400 °C": {"log10_of_the_rate_per_s": {"ωB97M-V": -9.3, "PBE0-D3(BJ)": -7.5, "r²SCAN-D4": -6.8, "ωB97M(2)": -8.4, "CCSD(T)": -9.0}, "spread_across_methods_in_powers_of_ten": 2.4, "in_ωB97M-V": {"set_by": "the products' parting", "ΔH_kJ_per_mol": 387, "log10_of_the_prefactor_of_exp(−ΔH/RT)_per_s": 20.7}}}, "species": [{"species": "Y(NHtBu)3", "name": "tris(tert-butylamido)yttrium", "formula": "C12H30N3Y", "spin": "singlet", "starts_relaxed": {"by the learned potential": 48, "by DFT, until clearly higher": 2}, "in_PBE0-D3(BJ)": {"bonds_to_the_centre": [{"ligand": "NHtBu", "count": 3, "distances_Å": {"Y–N": 2.157}, "bond_order": 0.94, "relaxed_force_constant_N_per_m": 215, "ligand's_intrinsic_charge_e": -0.42}], "angles_degrees": {"N–Y–N": [120]}, "centre's_charge_e": {"intrinsic": 1.25, "Bader": 2.1}, "dipole_moment_D": 0.03, "highest_filled_level_eV": -5.82, "orbital_gap_eV": 4.68, "zero_point_energy_kJ_per_mol": 1078.5, "entropy_at_298_K_J_per_mol_K": 649, "strongest_harmonic_infrared_bands_[cm⁻¹,km/mol]": [[565, 349], [1251, 476], [3027, 202], [3112, 206], [3121, 309]], "atoms_Å": "Y 0.000 0.000 0.000; C -1.955 -2.265 1.727; C -2.741 -1.854 0.487; C -3.027 -3.096 -0.358; C -4.068 -1.227 0.921; N -1.944 -0.898 -0.263; H -1.748 -1.396 2.360; H -1.005 -2.730 1.447; H -2.510 -2.986 2.329; H -2.092 -3.567 -0.666; H -3.624 -3.831 0.190; H -3.578 -2.822 -1.262; H -4.642 -0.911 0.047; H -4.681 -1.931 1.490; H -3.885 -0.347 1.540; H -2.466 -0.619 -1.089; C 2.377 0.557 3.596; C 2.498 -0.099 2.219; C 3.430 -1.307 2.320; C 3.091 0.908 1.239; N 1.191 -0.500 1.726; H 1.938 -0.142 4.312; H 1.727 1.433 3.541; H 3.350 0.870 3.983; H 3.016 -2.049 3.007; H 3.542 -1.780 1.342; H 4.421 -1.025 2.686; H 2.451 1.792 1.156; H 4.077 1.244 1.563; H 3.203 0.461 0.246; H 0.791 -1.168 2.380; C -1.154 1.384 -2.943; C 0.229 1.975 -2.688; C 0.111 3.496 -2.583; C 1.146 1.623 -3.861; N 0.743 1.414 -1.450; H -1.099 0.295 -3.038; H -1.837 1.632 -2.125; H -1.588 1.774 -3.866; H -0.278 3.937 -3.505; H 1.090 3.940 -2.384; H -0.554 3.767 -1.761; H 0.774 2.034 -4.804; H 2.149 2.024 -3.692; H 1.230 0.539 -3.963; H 1.663 1.810 -1.274"}}, {"species": "Y(NHtBu)2", "name": "bis(tert-butylamido)yttrium", "formula": "C8H20N2Y", "spin": "doublet", "⟨S²⟩_in_ωB97M-V": 0.75, "starts_relaxed": {"by the learned potential": 32, "by DFT, until clearly higher": 2}, "in_PBE0-D3(BJ)": {"bonds_to_the_centre": [{"ligand": "NHtBu", "count": 1, "distances_Å": {"Y–N": 2.119}, "bond_order": 1.02, "relaxed_force_constant_N_per_m": 237, "ligand's_intrinsic_charge_e": -0.39}, {"ligand": "NHtBu", "count": 1, "distances_Å": {"Y–N": 2.108}, "bond_order": 1.06, "relaxed_force_constant_N_per_m": 238, "ligand's_intrinsic_charge_e": -0.36}], "angles_degrees": {"N–Y–N": [116]}, "centre's_charge_e": {"intrinsic": 0.74, "Bader": 1.39}, "centre's_intrinsic_spin_population": 0.98, "dipole_moment_D": 0.54, "highest_filled_level_eV": -3.8, "orbital_gap_eV": 2.25, "zero_point_energy_kJ_per_mol": 717.7, "entropy_at_298_K_J_per_mol_K": 528, "strongest_harmonic_infrared_bands_[cm⁻¹,km/mol]": [[1249, 234], [1256, 80], [1386, 105], [3115, 128], [3124, 188]], "atoms_Å": "Y 0.000 0.000 0.000; C -3.283 2.715 0.387; C -2.081 2.458 -0.522; C -2.389 2.977 -1.927; C -0.866 3.196 0.032; N -1.759 1.040 -0.558; H -3.075 2.362 1.399; H -4.160 2.179 0.016; H -3.533 3.778 0.433; H -1.535 2.813 -2.587; H -3.247 2.446 -2.347; H -2.625 4.044 -1.918; H 0.011 3.042 -0.607; H -1.041 4.272 0.086; H -0.627 2.854 1.046; H -2.553 0.521 -0.922; C -2.234 -2.485 -1.149; C -0.924 -3.137 -0.719; C -0.312 -3.872 -1.912; C -1.204 -4.137 0.403; N -0.024 -2.093 -0.253; H -2.060 -1.770 -1.958; H -2.944 -3.232 -1.508; H -2.696 -1.960 -0.308; H -0.976 -4.658 -2.281; H -0.114 -3.172 -2.726; H 0.635 -4.336 -1.629; H -0.275 -4.607 0.735; H -1.883 -4.928 0.074; H -1.650 -3.629 1.260; H 0.854 -2.526 0.035"}}, {"species": "NHtBu", "name": "tert-butylaminyl radical", "formula": "C4H10N", "smiles": "CC(C)(C)[NH]", "spin": "doublet", "⟨S²⟩_in_ωB97M-V": 0.754}], "run_times": ["search over shapes, conformers and spins, with the learned potential OrbMol-v2, 3 runs (15 to 46 atoms): 44 to 752 s each on 4 vCPUs (AMD EPYC).", "PBE0-D3(BJ) relaxations and vibrations, in the DFT code, 2 runs (31 to 46 atoms): 714 to 871 s each on 16 vCPUs (AMD EPYC).", "single points in four functionals, with PBE0's charges and bond orders, in the DFT code, 2 runs (31 to 46 atoms): 397 to 520 s each on 16 vCPUs (AMD EPYC).", "PBE0-D3(BJ) relaxations and vibrations, in the DFT code (15 atoms): 48 s on 4 vCPUs (AMD EPYC).", "single points in four functionals, with PBE0's charges and bond orders, in the DFT code (15 atoms): 65 s on 4 vCPUs (AMD EPYC).", "PBE0 single points without and with spin–orbit coupling, in the DFT code (46 atoms): 62 s on 16 vCPUs (AMD EPYC).", "CCSD(T) in a triple-zeta basis, and MP2 in a quadruple-zeta one, in the DFT code, 2 runs (31 to 46 atoms): 196 to 215 s each on one H200.", "PBE0 single points without and with spin–orbit coupling, in the DFT code (31 atoms): 335 s on 8 vCPUs (AMD EPYC).", "PBE0 single points without and with spin–orbit coupling, in the DFT code (15 atoms): 109 s on 4 vCPUs (AMD EPYC).", "CCSD(T) in a triple-zeta basis, and MP2 in a quadruple-zeta one, in the DFT code (15 atoms): 133 s on 16 vCPUs (AMD EPYC).", "PBE0-D3(BJ) single points of the two unrelaxed fragments, in the DFT code (31 atoms): 28 s on 16 vCPUs (AMD EPYC)."]}